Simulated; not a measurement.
{"material": "amorphous Zn₀.₆Y₀.₄O₁.₂ on AlGaAs₂", "family": "amorphous insulators on silicon, germanium and other cubic channels", "design": {"channel": "AlGaAs2", "host": "Zn", "guest": "Y", "share": 0.4, "nitrogen": 0}, "what": "one cell of amorphous Zn₀.₆Y₀.₄O₁.₂", "formula": "Y22Zn33O66", "method": "Quenched from the melt with the learned potential PET-MAD, which also gave the vibrations, and relaxed with its cell in r²SCAN (our DFT code). The gap with vibrations is from one snapshot, so its difference from the gap at rest is noisy. A gap is at Γ. It passes over one filled level for every 20 anions, and up to as many empty ones that are spread over fewer than ten atoms. The optical permittivity is from r²SCAN in VASP.", "check_against_measurements": {"summary": "This method failed its check, against internal photoemission from one group on 12 channels and photoemission from seven groups on silicon. Between channels, a change in the insulator's conduction edge over the channel's valence edge was 0.68 eV off (root mean square), where 0.5 was allowed and predicting no change gives 0.70. A change of insulator was 0.69 eV off for electrons, against 0.64, and 0.87 for holes, against 0.92. Without silica, both were about twice as far off as predicting no change. Against internal photoemission, the conduction edges of insulators other than silica lay 0.5 eV too low on silicon, on average, and 0.5 eV too high on germanium. Barriers for holes were 0.7 eV too high on average, and Al₂O₃'s and HfO₂'s on silicon 0.9 to 2.3 eV too high. Nine of the alloy channels weren't compared, SiGe among them. The channel's gap, which the barrier for electrons subtracts, is unchecked, as are the density, the permittivity and the bonds.", "properties": {}}, "caveats": ["By our own rule, a cell is partly crystallised if its cations' strongest Bragg peak is over half a perfect crystal's. Glassy ones have 0.15 to 0.4 of it, and some lie between.", "The hybrid's gaps of these glasses can miss those of real films by about 2 eV either way. Silica's is 9.9 eV against a measured 8.9 (Afanas'ev and Stesmans, 2000)."], "quench_ps": 13.8, "partly_crystallised": false, "density_g_cm3": 5.071, "optical_permittivity_zz": 3.835, "gap_ev": {"r2scan": 2.5, "hse06": 3.637, "dielectric_dependent_pbe0": 4.469, "dielectric_dependent_pbe0_with_vibrations": 4.29}, "cations": {"Y": {"anions_around": 6.136, "median_bond_angstrom": 2.285}, "Zn": {"anions_around": 3.879, "median_bond_angstrom": 1.981}}, "largest_force_left_ev_angstrom": 0.034, "structure_from_learned_potential": {"lattice_angstrom": [[11.902, 0.0, 0.0], [0.0, 11.902, 0.0], [0.0, 0.0, 11.902]], "sites_fractional": [["Y", 0.264, 0.5082, 0.3766], ["Zn", 0.8218, 0.2214, 0.8375], ["O", 0.2972, 0.5017, 0.7612], ["Y", 0.9417, 0.8786, 0.4361], ["O", 0.5925, 0.4378, 0.17], ["O", 0.8271, 0.3393, 0.1549], ["O", 0.0538, 0.633, 0.6636], ["Zn", 0.0754, 0.0699, 0.5808], ["Zn", 0.2284, 0.3587, 0.7965], ["O", 0.9572, 0.4094, 0.3282], ["Zn", 0.4772, 0.1169, 0.1523], ["O", 0.7066, 0.2372, 0.7124], ["Y", 0.9071, 0.4309, 0.0072], ["O", 0.7159, 0.9958, 0.6775], ["O", 0.7183, 0.5138, 0.3999], ["O", 0.7819, 0.8846, 0.3469], ["Y", 0.5719, 0.9222, 0.5688], ["Zn", 0.0625, 0.0531, 0.8454], ["O", 0.6151, 0.9342, 0.9438], ["Zn", 0.17, 0.8683, 0.7141], ["O", 0.0663, 0.3633, 0.0822], ["O", 0.036, 0.8808, 0.8171], ["O", 0.377, 0.8376, 0.5893], ["O", 0.4939, 0.216, 0.8382], ["Zn", 0.6662, 0.7893, 0.8782], ["Zn", 0.4322, 0.4029, 0.16], ["O", 0.6664, 0.6818, 0.2286], ["O", 0.2652, 0.2537, 0.9134], ["Y", 0.7859, 0.1472, 0.5664], ["O", 0.3252, 0.2783, 0.6728], ["O", 0.106, 0.373, 0.6919], ["Y", 0.748, 0.7066, 0.3907], ["Y", 0.4342, 0.7174, 0.4487], ["Zn", 0.5904, 0.2234, 0.4234], ["O", 0.4908, 0.155, 0.3188], ["Y", 0.6694, 0.2727, 0.0864], ["O", 0.2743, 0.9567, 0.818], ["O", 0.2251, 0.8691, 0.1481], ["Zn", 0.4928, 0.8704, 0.0318], ["Zn", 0.1064, 0.0945, 0.3579], ["O", 0.1227, 0.0442, 0.9952], ["O", 0.2833, 0.3735, 0.216], ["O", 0.9763, 0.576, 0.89], ["Y", 0.9513, 0.4821, 0.7256], ["O", 0.4318, 0.5749, 0.3255], ["Y", 0.0284, 0.9689, 0.1434], ["O", 0.6711, 0.6408, 0.961], ["Zn", 0.0131, 0.6313, 0.5098], ["O", 0.4807, 0.2585, 0.0821], ["O", 0.4764, 0.0085, 0.7157], ["O", 0.8658, 0.9554, 0.0674], ["O", 0.9287, 0.3403, 0.8498], ["Zn", 0.1781, 0.4742, 0.1316], ["Zn", 0.6864, 0.5432, 0.8199], ["O", 0.9064, 0.5875, 0.1237], ["Y", 0.6206, 0.0769, 0.8102], ["O", 0.9223, 0.1054, 0.7708], ["O", 0.058, 0.9449, 0.3187], ["O", 0.8937, 0.3426, 0.6008], ["Y", 0.185, 0.204, 0.0757], ["Y", 0.3343, 0.1278, 0.7703], ["Y", 0.324, 0.6023, 0.9108], ["Zn", 0.1907, 0.7413, 0.2362], ["O", 0.6447, 0.067, 0.474], ["Zn", 0.9783, 0.2945, 0.214], ["Y", 0.3268, 0.2163, 0.3429], ["O", 0.5865, 0.7766, 0.7359], ["O", 0.4909, 0.9526, 0.1627], ["Zn", 0.2557, 0.9005, 0.4946], ["O", 0.5476, 0.348, 0.5148], ["O", 0.3054, 0.3536, 0.4609], ["O", 0.724, 0.159, 0.9468], ["O", 0.6964, 0.407, 0.9356], ["O", 0.5739, 0.4653, 0.7197], ["O", 0.4299, 0.4722, 0.9926], ["O", 0.108, 0.4989, 0.4909], ["O", 0.301, 0.1159, 0.1832], ["O", 0.0406, 0.804, 0.0378], ["O", 0.1112, 0.9025, 0.5703], ["Zn", 0.7569, 0.6499, 0.1059], ["Zn", 0.7129, 0.7082, 0.6469], ["O", 0.0879, 0.2101, 0.4771], ["Zn", 0.7255, 0.0212, 0.0437], ["Zn", 0.2026, 0.5641, 0.6371], ["Zn", 0.5867, 0.5466, 0.2918], ["O", 0.3939, 0.7783, 0.9512], ["O", 0.7815, 0.5584, 0.686], ["Zn", 0.7898, 0.386, 0.3173], ["Zn", 0.0479, 0.7048, 0.8111], ["O", 0.8423, 0.7869, 0.5743], ["O", 0.9214, 0.0278, 0.5435], ["O", 0.3345, 0.5813, 0.5399], ["O", 0.4941, 0.8948, 0.3906], ["O", 0.1436, 0.1276, 0.7173], ["Zn", 0.606, 0.3307, 0.8037], ["O", 0.7499, 0.2731, 0.4291], ["Zn", 0.1982, 0.2906, 0.5703], ["Zn", 0.0032, 0.3645, 0.4786], ["Y", 0.3427, 0.9438, 0.2741], ["Y", 0.4128, 0.8393, 0.766], ["O", 0.2642, 0.0516, 0.4132], ["O", 0.1904, 0.5937, 0.024], ["Zn", 0.0355, 0.6442, 0.0347], ["O", 0.6648, 0.1072, 0.1676], ["Y", 0.207, 0.8624, 0.9643], ["O", 0.2195, 0.7355, 0.8107], ["Y", 0.7086, 0.4165, 0.5643], ["Y", 0.6335, 0.9866, 0.305], ["Zn", 0.9081, 0.8506, 0.9546], ["Y", 0.8782, 0.9156, 0.7034], ["O", 0.9422, 0.6868, 0.3828], ["O", 0.1415, 0.5908, 0.2514], ["O", 0.6121, 0.7321, 0.5118], ["O", 0.0558, 0.1546, 0.2099], ["O", 0.2769, 0.789, 0.3685], ["Y", 0.4192, 0.4251, 0.6127], ["Zn", 0.9784, 0.5652, 0.2765], ["O", 0.82, 0.8016, 0.836], ["Zn", 0.0093, 0.2435, 0.7216], ["Zn", 0.5872, 0.5117, 0.0209], ["Zn", 0.4162, 0.313, 0.9446]]}, "structure_after_r2scan": {"lattice_angstrom": [[12.025, 0.14, -0.181], [0.14, 11.685, -0.057], [-0.181, -0.057, 12.052]], "sites_fractional": [["Y", 0.2669, 0.5093, 0.3772], ["Zn", 0.8213, 0.2212, 0.8414], ["O", 0.2967, 0.4999, 0.76], ["Y", 0.9402, 0.88, 0.4347], ["O", 0.5942, 0.4391, 0.1694], ["O", 0.8287, 0.3406, 0.1545], ["O", 0.0525, 0.6295, 0.6643], ["Zn", 0.072, 0.0713, 0.5809], ["Zn", 0.226, 0.3572, 0.7919], ["O", 0.9546, 0.4094, 0.3303], ["Zn", 0.4769, 0.1155, 0.148], ["O", 0.7063, 0.2389, 0.7149], ["Y", 0.9033, 0.4329, 0.0067], ["O", 0.7127, 0.9948, 0.6765], ["O", 0.7164, 0.5142, 0.4039], ["O", 0.7778, 0.8858, 0.3528], ["Y", 0.5656, 0.9277, 0.5677], ["Zn", 0.0602, 0.0511, 0.8436], ["O", 0.6133, 0.9361, 0.9463], ["Zn", 0.1707, 0.872, 0.7127], ["O", 0.0653, 0.3667, 0.0829], ["O", 0.0379, 0.8791, 0.8095], ["O", 0.379, 0.8394, 0.5874], ["O", 0.4944, 0.2195, 0.8338], ["Zn", 0.6686, 0.7909, 0.8809], ["Zn", 0.435, 0.4035, 0.1571], ["O", 0.6694, 0.6829, 0.2329], ["O", 0.2671, 0.2558, 0.9123], ["Y", 0.7806, 0.1471, 0.5696], ["O", 0.3179, 0.2746, 0.6686], ["O", 0.1003, 0.371, 0.6909], ["Y", 0.7482, 0.7068, 0.3989], ["Y", 0.4365, 0.7153, 0.4521], ["Zn", 0.5875, 0.2277, 0.4214], ["O", 0.4907, 0.1564, 0.3144], ["Y", 0.6724, 0.2706, 0.0879], ["O", 0.2778, 0.9553, 0.8193], ["O", 0.2205, 0.8692, 0.1485], ["Zn", 0.4974, 0.8669, 0.0309], ["Zn", 0.1051, 0.0946, 0.3572], ["O", 0.1213, 0.0452, 0.9926], ["O", 0.289, 0.3751, 0.2139], ["O", 0.9795, 0.5778, 0.8912], ["Y", 0.9481, 0.4843, 0.7293], ["O", 0.4343, 0.5711, 0.3286], ["Y", 0.0325, 0.9693, 0.1404], ["O", 0.6739, 0.6436, 0.9674], ["Zn", 0.0129, 0.6272, 0.511], ["O", 0.4854, 0.2572, 0.0786], ["O", 0.476, 0.0069, 0.7191], ["O", 0.8678, 0.9487, 0.0699], ["O", 0.9281, 0.3404, 0.8509], ["Zn", 0.1799, 0.4756, 0.1311], ["Zn", 0.6807, 0.5484, 0.8221], ["O", 0.9095, 0.592, 0.1222], ["Y", 0.6216, 0.0763, 0.8106], ["O", 0.9195, 0.1058, 0.7695], ["O", 0.0482, 0.9459, 0.3166], ["O", 0.8889, 0.3475, 0.5999], ["Y", 0.1857, 0.2057, 0.0702], ["Y", 0.3331, 0.1269, 0.7709], ["Y", 0.3233, 0.6005, 0.9113], ["Zn", 0.1897, 0.7402, 0.2353], ["O", 0.6386, 0.0695, 0.4761], ["Zn", 0.9813, 0.2974, 0.2121], ["Y", 0.3261, 0.2157, 0.3343], ["O", 0.5864, 0.7688, 0.7414], ["O", 0.4922, 0.9483, 0.1629], ["Zn", 0.256, 0.9006, 0.4888], ["O", 0.5471, 0.3484, 0.5203], ["O", 0.3045, 0.3491, 0.4577], ["O", 0.7269, 0.1567, 0.948], ["O", 0.6978, 0.4081, 0.9375], ["O", 0.5693, 0.4701, 0.7231], ["O", 0.4346, 0.4739, 0.9943], ["O", 0.1126, 0.4949, 0.4904], ["O", 0.3054, 0.1135, 0.1742], ["O", 0.046, 0.8053, 0.028], ["O", 0.1178, 0.9042, 0.5659], ["Zn", 0.7592, 0.6548, 0.1135], ["Zn", 0.7134, 0.7115, 0.6504], ["O", 0.0829, 0.2078, 0.4788], ["Zn", 0.7275, 0.0178, 0.0474], ["Zn", 0.2021, 0.5629, 0.6344], ["Zn", 0.5875, 0.5489, 0.291], ["O", 0.3955, 0.7767, 0.9503], ["O", 0.7765, 0.5582, 0.6929], ["Zn", 0.7905, 0.3841, 0.3203], ["Zn", 0.0551, 0.7026, 0.8117], ["O", 0.8428, 0.7824, 0.5732], ["O", 0.9183, 0.0263, 0.5479], ["O", 0.3353, 0.5803, 0.5412], ["O", 0.4928, 0.8941, 0.3896], ["O", 0.1399, 0.1233, 0.7206], ["Zn", 0.6075, 0.3336, 0.806], ["O", 0.7465, 0.2726, 0.4294], ["Zn", 0.1939, 0.297, 0.5632], ["Zn", 0.9961, 0.3645, 0.4812], ["Y", 0.3459, 0.9404, 0.27], ["Y", 0.4151, 0.8353, 0.7645], ["O", 0.2643, 0.0507, 0.4018], ["O", 0.1959, 0.5963, 0.0265], ["Zn", 0.0389, 0.643, 0.0353], ["O", 0.6664, 0.1042, 0.1694], ["Y", 0.2106, 0.8631, 0.9632], ["O", 0.2204, 0.7345, 0.8097], ["Y", 0.7058, 0.42, 0.5668], ["Y", 0.6299, 0.9873, 0.3069], ["Zn", 0.9087, 0.8467, 0.9527], ["Y", 0.8773, 0.9139, 0.7016], ["O", 0.9394, 0.6849, 0.3852], ["O", 0.1391, 0.5899, 0.2523], ["O", 0.6128, 0.7368, 0.516], ["O", 0.0662, 0.1574, 0.2075], ["O", 0.2804, 0.7858, 0.3651], ["Y", 0.4177, 0.4205, 0.6172], ["Zn", 0.9786, 0.5654, 0.2755], ["O", 0.8174, 0.807, 0.8342], ["Zn", 0.0081, 0.2422, 0.7253], ["Zn", 0.5904, 0.5141, 0.0228], ["Zn", 0.4187, 0.3132, 0.9425]]}, "run_times": ["r²SCAN and HSE06 on the channel's crystal in our DFT code (8 atoms): 41 s on 16 vCPUs (AMD EPYC).", "melt, quench and vibrations of the glass with PET-MAD, 6 runs (121 atoms): 2,053 to 3,051 s each on 4 vCPUs (AMD EPYC).", "r²SCAN relaxation of the glass in our DFT code, 6 runs (121 atoms): 161 to 612 s each on 16 vCPUs (AMD EPYC).", "levels of the glass in our DFT code, once with HSE06 and twice with dielectric-dependent PBE0, 6 runs (121 atoms): 383 to 697 s each on 16 vCPUs (AMD EPYC, Intel Xeon).", "melt and quench of the insulator on the channel with PET-MAD, 10 runs (254 atoms): 945 to 2,934 s each on 16 vCPUs (AMD EPYC, Intel Xeon).", "r²SCAN relaxation of the stack in our DFT code, 10 runs (254 atoms): 302 to 843 s each on 16 vCPUs (Intel Xeon)."]}